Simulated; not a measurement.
{"formula": "LiSrPO4", "space_group": "P6_1", "property": "spin–orbit splittings at the band edges", "method": {"name": "r²SCAN with spin–orbit coupling", "program": "dft", "known_error": "In our tests on 11 semiconductors with no atom heavier than tellurium, r²SCAN's split-off energies were typically 5% under the measured ones (in Carrier and Wei, arXiv:cond-mat/0403409), while its gaps are usually too narrow, and its spin splittings have had only one test against measurement (Sakano et al., arXiv:1205.3005)."}, "notes": ["The bands, and so the gap, were made self-consistent with spin–orbit coupling, with no atom moved.", "The remaining notes are on the crystal's structure and ground state.", "The gap in r²SCAN is typically 20 to 30% too narrow, by our tests."], "values": {"r²SCAN_gap_without_the_coupling_eV": 5.92, "r²SCAN_gap_with_the_coupling_eV": 5.92, "valence_top_at": "M", "conduction_bottom_at": "Γ", "valence_spin_splitting_meV": 0, "valence_spin_splitting_coefficient_α_eV_Å": "under 0.05", "conduction_spin_splitting_meV": 0, "conduction_spin_splitting_coefficient_α_eV_Å": "under 0.05"}, "structure": {"cell": {"a": 4.99, "c": 24.661}, "sites": [["Li", "6a", 0.2802, 0.6108, 0], ["Sr", "6a", 0.0013, 0.0116, 0.3905], ["P", "6a", 0.2918, 0.6801, 0.8005], ["O", "6a", 0.0269, 0.3389, 0.3055], ["O", "6a", 0.0949, 0.6003, 0.1776], ["O", "6a", 0.1032, 0.7499, 0.4742], ["O", "6a", 0.1911, 0.6155, 0.0771]], "relaxed_in": "r²SCAN", "starting_structure": "a calculated one from the Materials Cloud three-dimensional crystals database, as copied in the data set Massive Atomic Diversity"}, "ground_state": {"method": "r²SCAN", "program": "dft", "energy_above_hull_meV_per_atom": 13, "magnetic_order": "none"}, "notes_on_the_results": {"notes": ["Without the coupling, neither edge is a threefold level that lies clear of the other bands, so no split-off energy is given.", "Spins at the valence edge: the band's two branches lie within 1 meV of each other. Near M they have no splitting that is linear in k, or one with a coefficient under 0.05 eV Å.", "Spins at the conduction edge: the band's two branches lie within 1 meV of each other. Near Γ they have no splitting that is linear in k, or one with a coefficient under 0.05 eV Å. The fit gives about 0.005, which is too small to be resolved here."]}, "run_times": {"this_property": ["r²SCAN+SOC single point with band energies (42 atoms, 25 k-points, with a search for the band edges over many further k-points): 1.9 min on 16 vCPUs (AMD EPYC)."]}}